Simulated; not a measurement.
{"property": "capture of carriers at a defect's level", "host": "rutile SnO₂", "formula": "SnO2", "space_group": "P4_2/mnm", "defect": "Re on a site of Sn", "symbol": "Re_Sn", "level": "(+1/0)", "series": ["Capture at the levels of Re_Sn in rutile SnO₂", "Capture at the (+1/0) level of Re_Sn in rutile SnO₂, alone and with a neighbouring defect", "Capture at the (+1/0) level of defects on a site of Sn in rutile SnO₂", "Capture at the (+1/0) level of Re on a cation's site, in several hosts"], "method": "Every value is calculated by DFT, and not measured, in our plane-wave PAW DFT code. Each is under its method's name: the screened hybrid HSE06; DD-r²SCAN, which is r²SCAN with a share of 1/ε∞ = 0.243 of unscreened exact exchange; the middle-range hybrid HISS; or plain r²SCAN, whose gap is too narrow. The cell has 120 sites, on r²SCAN's lattice, with one mean-value k-point and smooth cutoffs centred on 510 eV (HSE06 and HISS) and 540 eV (DD-r²SCAN and r²SCAN). Each charge's start came from a search of many sites, shapes and spins in r²SCAN and HSE06. HSE06 relaxed those starts. To find two states that a downhill path joins, one charge's structure is then given the other charge and relaxed. Each method relaxed both states at those spins, and followed each along the line through the minima, with closed shells kept unpolarised. Lower electronic states were searched for at both minima's structures, and not at the other points. The points take a looser SCF tolerance than the default, which moved a test's energy by under 0.2 meV. Where the carrier leaves its orbital on the defect, the difference of the two curves is extended as a straight line. Levels have Kumagai and Oba's correction (Phys. Rev. B 89, 195205), and count from that method's own band edges. The ions beyond the cell are added, as a second vibration that a point charge displaces, to the relaxation energies, Huang–Rhys factors, light, barriers and cross-sections. Cross-sections follow Alkauskas, Yan and Van de Walle (Phys. Rev. B 90, 075202), on each method's anharmonic curves. All take HSE06's electron–phonon coupling with the bands within 26 meV of the edge, uncorrected for the cell's charge, and a point charge's Sommerfeld factor at HSE06's harmonic mean mass. That analysis is by our own code. There is no spin–orbit coupling, dispersion term, vibrational entropy or narrowing of the gap by vibrations.", "lab_check": {"result": "This kind missed most of the marks that were set before it was compared with measurements. Only its levels passed. The figures are HSE06's, mostly for Si, Ge and GaN, and no gate oxide or silicon nitride was checked.", "levels": "Passed in HSE06 and DD-r²SCAN, and missed in the other two. 55 of 57 were found, and missed by 0.13 eV on average (10% of the gap), and by up to 0.67. DD-r²SCAN's missed by 0.13, HISS's by 0.18 and r²SCAN's by 0.28. Differences within a host missed by 0.14 eV, which is 90% of their mean size, though those over 0.2 eV had the right sign in 93% of pairs. The only three in oxides (Ga₂O₃ and ZnO) were all about 0.4 eV too shallow (34 to 71% of their depth). HSE06's gaps of GaN and AlN are 8% too narrow, and the other hybrids' 5 to 16% too wide. Oxides' gaps may be further off.", "relaxation_energies": "Missed. 20 were too large by 0.17 eV on average (53% of the measured mean), as an offset and not a factor, and the other hybrids' were larger still. In GaN about 0.07 eV of that comes from how the measured ones are defined. Changes within a host were good to 28%, and those over 0.1 eV had the right sign in 96% of pairs. Ten phonon energies were 37% too low, largely as they leave out the ions beyond the cell.", "light": "Missed. All 16 energies were too low, by 0.45 eV on average (17%; DD-r²SCAN's missed by 12% and HISS's by 11%) and by up to 1.3 in ZnO, though changes over 0.2 eV within a host all had the right sign. Ten widths in GaN were within 11% on average, but their order was unreliable.", "cross_sections": "Missed badly. 30 of 44 got a value. The 16 that release under three times their relaxation energy were off by a median factor of 10, and by up to 10⁵. The other 14 were off by a median factor of about 6,000, and by up to 10¹⁰ or more, nearly all too low, as were all 7 at attractive centres.", "barriers": "Missed. The cross-sections' own had a value for only 11, which missed by 0.02 eV on average, or as much as their size. Of the 16 classical barriers on the curves, 8 were under 0.1 eV, and the rest were 0.12 to 2.3 eV. So a high barrier or a small cross-section here doesn't show that the real capture is slow."}, "known_error": "A random sample, of 69 levels of 25 defects, was repeated in HSE06 in a cell about twice as large, at one k-point. In gaps over 2 eV the levels moved by 0.3% of the gap on average, the relaxation energies by 1.5% of their mean and the barriers by 5% of theirs. In narrower gaps those were 1.3%, 7% and 27%, the last mostly in a few cases. Cross-sections typically moved under twofold, but at worst by over 10⁵ (in Ge). By the later, fuller set of those repeats, about one in nine distances between the minima, and one in seven Huang–Rhys factors, moved by 10% or more. Searching 26 crossings in all coordinates changed their barriers by about 20% of their mean, and lowered 5 by over 0.1 eV. In a small cell, VASP's HSE06 repeated 172 sums of the two relaxation energies to 0.3% of their mean in the wider gaps, and to 0.5% in the narrower. In one more it ended in another electronic state, and was 55% higher. A barrier that rests on an extended curve is rough. Searching 47 defects again, with three times the random moves, found a state that was over 0.1 eV lower at 5 of their 154 stable charges (3%), all in oxides.", "definitions": "Q is the mass-weighted distance along the straight line from the higher charge's minimum (x = 0) to the lower's (x = 1). A charge's relaxation energy is its energy at the other's structure above its own minimum. Its phonon energy is from the cell's curvature along Q about that minimum, and its Huang–Rhys factor counts the phonons in its relaxation. A barrier on the curves is the least classical energy at which the two states meet, with the carrier at its band's edge. Tunnelling or a crossing off the line can make a real activation energy far lower, and a repulsive centre's field adds to it. Marcus's is (released − λ)²/4λ, for the mean relaxation energy λ, where the two are within twofold. A capture is inverted if it releases more than the final charge's relaxation energy. Light's energies are vertical ones, between the level and that band's edge. They're given where they lie in the gap and both charges keep the carrier on the defect, and don't show that it glows. A width is at half height, for a Gaussian. It takes one vibration along the line for all those in the cell, and so is narrower than they would give wherever soft and stiff ones both take part. A cross-section is for direct capture by many phonons alone, into one final structure, and is the coefficient over √(3kT/m), with the density-of-states mass. It leaves out capture through excited or hydrogen-like states, other vibrations, Auger capture and light, so a real one can be far larger. The carrier is taken to be in its band, though many oxides trap holes by themselves. A host's atom between the sites, with an empty site beside it, has sometimes just swung aside by about 1 Å, with its bonds whole. A small v is a vacancy.", "notes_with_values_in_HSE06_unless_they_name_another_method": ["Some of these results are doubtful; see the notes after them."], "band_gap_eV": {"HSE06": 2.86, "DD-r²SCAN": 3.99, "HISS": 4.05, "r²SCAN": 1.78}, "level_above_valence_band_eV": {"HSE06": 2.49, "DD-r²SCAN": 2.83, "HISS": 2.84, "r²SCAN": 1.85}, "distance_between_the_minima_u½Å": {"HSE06": 1.32, "DD-r²SCAN": 1.33, "HISS": 1.36, "r²SCAN": 1.21}, "longest_move_of_an_atom_Å": {"HSE06": 0.09, "DD-r²SCAN": 0.1, "HISS": 0.1, "r²SCAN": 0.08}, "part_of_each_relaxation_energy_from_ions_beyond_the_cell_eV": 0.28, "states": [{"charge": 1, "net_spin_μB": 2, "structure_in_HSE06": "One Re lies on a 6-fold site of Sn, with 6 O at 1.94 to 2.01 Å.", "relaxation_energy_eV": {"HSE06": 0.88, "DD-r²SCAN": 0.93, "HISS": 0.99, "r²SCAN": 0.79}, "phonon_energy_meV": {"HSE06": 56, "DD-r²SCAN": 58, "HISS": 59, "r²SCAN": 55}, "Huang_Rhys_factor": {"HSE06": 14.0, "DD-r²SCAN": 15.0, "HISS": 16.0, "r²SCAN": 13.0}}, {"charge": 0, "net_spin_μB": 3, "structure_in_HSE06": "One Re lies on a 6-fold site of Sn, with 6 O at 2.03 Å.", "relaxation_energy_eV": {"HSE06": 0.92, "DD-r²SCAN": 0.98, "HISS": 1.03, "r²SCAN": 0.71}, "phonon_energy_meV": {"HSE06": 55, "DD-r²SCAN": 57, "HISS": 57, "r²SCAN": 55}, "Huang_Rhys_factor": {"HSE06": 15.0, "DD-r²SCAN": 16.0, "HISS": 17.0, "r²SCAN": 11.0}}], "electron_capture": {"reaction": "Re_Sn(+1) + e⁻ → Re_Sn(0)", "centre": "attractive", "energy_released_eV": {"HSE06": 0.37, "DD-r²SCAN": 1.16, "HISS": 1.21, "r²SCAN": -0.07}, "barrier_on_the_curves_eV": {"HSE06": 0.08, "DD-r²SCAN": 0.01, "HISS": 0.01}, "Marcus's_barrier_eV": {"HSE06": 0.08, "DD-r²SCAN": 0.01, "HISS": 0.01, "r²SCAN": 0.23}, "emitted_light_eV": {"DD-r²SCAN": 0.18, "HISS": 0.18}, "absorbed_light_that_frees_the_carrier_eV": {"HSE06": 1.26, "DD-r²SCAN": 2.09, "HISS": 2.2, "r²SCAN": 0.72}, "doubts_on_the_cross_section": "The coupling along the line is very weak, as it is where symmetry forbids it, so other vibrations, or a band just past the edge, may carry the capture. With the coupling at Re_Sn(+1) instead, HSE06 gives 1.4e-21 cm². An attractive centre often captures much faster through its hydrogen-like states.", "direct_multiphonon_cross_section_at_300_K_cm²": {"HSE06": 4.8e-19, "DD-r²SCAN": 7.9e-18, "HISS": 8.2e-18, "r²SCAN": 6e-22}, "its_range_among_the_hybrids_in_decades": 1.2, "in_HSE06": {"coupling_eV_per_u½Å": 0.0009, "coupling_taken_at": "Re_Sn(0)", "Sommerfeld_factor_at_300_K": 7.0, "coefficient_at_300_K_cm³_per_s": 1.2e-11, "cross_section_cm²": {"150 K": 6.2e-19, "450 K": 4.8e-19}, "its_activation_energy_near_300_K_eV": 0.0}}, "hole_capture": {"reaction": "Re_Sn(0) + h⁺ → Re_Sn(+1)", "centre": "neutral", "energy_released_eV": {"HSE06": 2.49, "DD-r²SCAN": 2.83, "HISS": 2.84, "r²SCAN": 1.85}, "barrier_rests_on_an_extended_curve_in": "HSE06, DD-r²SCAN, HISS and r²SCAN", "Marcus's_barrier_eV": {"HSE06": 0.7, "DD-r²SCAN": 0.92, "HISS": 0.83, "r²SCAN": 0.4}, "emitted_light_eV": {"HSE06": 1.6, "DD-r²SCAN": 1.9, "HISS": 1.85, "r²SCAN": 1.06}, "its_width_at_0_K_eV": {"HSE06": 0.53, "DD-r²SCAN": 0.54, "HISS": 0.55, "r²SCAN": 0.52}, "absorbed_light_that_frees_the_carrier_eV": {"DD-r²SCAN": 3.81, "HISS": 3.87}, "direct_multiphonon_cross_section_at_300_K_cm²": {"HSE06": 4.3e-23, "DD-r²SCAN": "under 1e-24", "HISS": 2.5e-24, "r²SCAN": 4e-20}, "in_HSE06": {"coupling_eV_per_u½Å": 0.0037, "coupling_taken_at": "Re_Sn(+1)", "Sommerfeld_factor_at_300_K": 1.0, "coefficient_at_300_K_cm³_per_s": 4.2e-16, "cross_section_cm²": {"150 K": 1.6e-23, "450 K": 2.2e-22}, "its_activation_energy_near_300_K_eV": 0.08}}, "agreement_between_methods": {"the_level_lies": {"in the gap's upper half": "HSE06, DD-r²SCAN and HISS", "outside the gap": "r²SCAN"}, "the_lower_barrier_on_the_curves_is": {"the electron's": "HSE06, DD-r²SCAN, HISS and r²SCAN"}, "the_electron's_capture_is": {"not inverted": "HSE06 and r²SCAN", "inverted": "DD-r²SCAN and HISS"}, "the_hole's_capture_is": {"inverted": "HSE06, DD-r²SCAN, HISS and r²SCAN"}, "range_of_λ_among_the_hybrids_as_percent_of_its_mean": 11}, "atoms_in_HSE06": {"orbital_that_takes_the_carrier": "By Löwdin's projections at x = 0.5 and one k-point, which can make like atoms differ, it has 63% on Re1 (mostly d), 8% on O3 (mostly p), 8% on O4 (mostly p), 7% on O1 (mostly p) and 7% on O2 (mostly p), and 0% on the half of the atoms that is furthest from the defect.", "bonds_and_near_distances_that_change_most_Å_from_+1_to_0": ["O1–Re1 1.942 → 2.029", "O2–Re1 1.942 → 2.030", "O3–Re1 1.956 → 2.033", "O4–Re1 1.956 → 2.033", "Sn2–O2 2.145 → 2.073", "Sn1–O1 2.145 → 2.073"], "columns": "atom | place at x = 0, in Å from the defect's middle | move to x = 1, in Å | moments at x = 0 and 1, in μB | Bader charges likewise", "nearest_atoms": ["Re1 | 0.00 0.00 0.00 | 0.00 0.00 0.00 | 1.52 2.35 | 2.72 2.39", "O1 | 0.88 -0.88 -1.49 | 0.02 -0.02 -0.09 | 0.03 0.08 | -1.22 -1.27", "O2 | -0.88 0.88 1.49 | -0.02 0.02 0.09 | 0.03 0.08 | -1.22 -1.27", "O3 | 1.38 1.39 0.00 | 0.06 0.05 0.00 | 0.03 0.07 | -1.23 -1.27", "O4 | -1.38 -1.39 0.00 | -0.06 -0.05 0.00 | 0.03 0.07 | -1.23 -1.27", "O5 | 0.91 -0.90 1.55 | 0.00 0.00 0.02 | 0.08 0.08 | -1.25 -1.27", "O6 | -0.91 0.90 -1.55 | 0.00 0.00 -0.02 | 0.08 0.08 | -1.25 -1.27", "Sn1 | 2.40 -2.40 -1.59 | -0.03 0.03 -0.01 | 0.01 0.01 | 2.63 2.63", "Sn2 | -2.40 2.40 1.59 | 0.03 -0.03 0.01 | 0.01 0.01 | 2.63 2.63"]}, "curves_in_HSE06": {"columns": "x | Q in u½Å | the cell's energy in eV above its own minimum, of Re_Sn(+1) | of Re_Sn(0). Brackets mark a point that the curve leaves out, as one charge's electrons are changing their state there or before it, and a dash one that wasn't obtained.", "points": ["-1.92 | -2.53 | (2.506) | –", "-1.43 | -1.88 | 1.410 | –", "-0.95 | -1.25 | 0.609 | –", "-0.47 | -0.62 | 0.146 | (1.073)", "0.00 | 0.00 | 0.000 | 0.641", "0.25 | 0.33 | 0.040 | 0.359", "0.50 | 0.66 | 0.157 | 0.159", "0.75 | 0.99 | 0.348 | 0.040", "1.00 | 1.32 | 0.604 | 0.000", "1.47 | 1.94 | (1.235) | 0.139", "1.98 | 2.60 | (2.164) | 0.599", "2.49 | 3.29 | – | 1.400", "3.04 | 4.00 | – | 2.601"]}, "host_crystal": {"primitive_cell_Å": ["0.0000 0.0000 3.2007", "4.7596 0.0000 0.0000", "0.0000 4.7596 0.0000"], "supercell_matrix": [[-2, 2, -1], [2, -1, -2], [-2, -2, 1]], "nearest_image_Å": 12.4, "means_over_directions_in_r²SCAN": {"optical_permittivity": 4.12, "static_permittivity": 11.2, "mean_longitudinal_optical_phonon_meV": 79}, "masses_of_one_band_and_valley_in_HSE06": {"electron": {"density_of_states": 0.23, "harmonic_mean": 0.23}, "hole": {"density_of_states": 1.4, "harmonic_mean": 1.4}}}, "notes_on_the_results": {"notes_with_values_in_HSE06_unless_they_name_another_method": ["In r²SCAN the level lies outside the gap, so one of the two charges would give up its carrier to a band."]}, "run_times": ["HSE06 relaxation and search for lower electronic states in our DFT code, 3 runs (120 atoms): 22 to 41 s each on one H100.", "HSE06 in our DFT code: both charges' relaxations, the points of both curves, and the searches for lower electronic states (120 atoms): 242 s on one H100.", "HSE06 relaxation of the perfect supercell, and band edges in the primitive cell, in our DFT code (120 atoms): 16 s on one H200.", "HSE06 electron–phonon couplings with the band edges in our DFT code (120 atoms): 142 s on one H100.", "DD-r²SCAN in our DFT code: both charges' relaxations, the points of both curves, and the searches for lower electronic states (120 atoms): 263 s on one H100.", "DD-r²SCAN relaxation of the perfect supercell, and band edges in the primitive cell, in our DFT code (120 atoms): 12 s on one H200.", "HISS in our DFT code: both charges' relaxations, the points of both curves, and the searches for lower electronic states (120 atoms): 241 s on one H100.", "HISS relaxation of the perfect supercell, and band edges in the primitive cell, in our DFT code (120 atoms): 22 s on one H200.", "r²SCAN in our DFT code: both charges' relaxations, the points of both curves, and the searches for lower electronic states (120 atoms): 1,264 s on 32 vCPUs (Intel Xeon 6975P-C).", "r²SCAN relaxation of the perfect supercell, and band edges in the primitive cell, in our DFT code (120 atoms): 14 s on 32 vCPUs (Intel Xeon)."]}